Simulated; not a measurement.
{"material": "amorphous SiO₂/largely crystalline HfO₂ with an oxide layer of 75% Lu and 25% V", "family": "dipole layers between amorphous silica and largely crystalline hafnia", "design": {"dopant": "Lu", "codopant": "V", "share": 25}, "added_cations_1e14_per_cm2": {"Lu": 5.44, "V": 1.81}, "method": "Learned potentials made this structure. NEP89 quenched the two films, and PET-MAD relaxed them, and then, with every mass set to 25 u, melted the middle of the stack at 5000 K, held it at 3200 K for 4.5 ps, cooled it to 1400 K in 9 ps and then to 100 K, and relaxed it. r²SCAN at 500 eV (PAW, Γ point, dipole correction) then relaxed it for up to 12 steps, towards 0.12 eV/Å. Atoms tagged 0 stayed where the potentials put them, and those tagged 2 moved as one body. The undoped stacks' and crystalline oxides' values were calculated beforehand in the DFT code, with the same PAW files. A threshold shift is the vacuum step of a blank, which is the same stack with a layer of HfO₂, less this stack's.", "check_against_measurements": "This method missed its check: for six elements, differences between mean shifts were 0.32 V off, where 0.25 was allowed and predicting no change gives 0.44. That supports a large change's direction, and not its size. The other quantities are unchecked. No measured shift was compared for Lu. No measured shift was compared for V.", "limits": "There is no silicon channel, gate metal or fixed charge, and the layer was put at the interface by hand. The potentials have no explicit long-range electrostatics. PET-MAD's energies favour large dipoles more than r²SCAN's do, so it probably exaggerates differences between layers. The slab's free faces can set its gap. The melt's height is fixed by an assumed volume for each oxide, which the added thickness mostly repeats.", "note": "This is one small glass. Its step scatters from glass to glass by 0.6 to 1.2 V, depending on the layer, so only the mean of many is a prediction. A state's shares are as the DFT code divides it among the atoms, and another division would give other shares.", "zero_of_the_shifts": "The blank only adds HfO₂ to HfO₂, which should shift nothing, yet its vacuum step lies 0.26 ± 0.05 V from that of the stack with no layer, for an unknown cause. So the zero of these shifts is unsure by about that much, and those from the blank were mostly more negative than the measured ones. This layer's mean shift is negative from the blank and positive from the stack with no layer, so the calculation doesn't show which way it moves a threshold.", "threshold_shift_of_all_cells_V": {"mean": -0.107, "standard_error": 0.081, "cells": 127, "mean_from_the_stack_with_no_layer": 0.166}, "r2SCAN": {"vacuum_step_hafnia_less_silica_eV": -2.227, "slab_gap_eV": 2.452, "highest_filled_state_shares": {"Si": 0.03, "O": 0.92, "Hf": 0.0, "Lu": 0.05, "V": 0.0}, "lowest_empty_state_shares": {"Si": 0.0, "O": 0.26, "Hf": 0.02, "Lu": 0.01, "V": 0.71}, "threshold_shift_V": 1.375, "largest_force_left_eV_per_angstrom": 0.093, "dopants": {"Lu": {"effective_coordination_number": 5.14, "oxygen_bond_angstrom": 2.188, "share_of_its_oxygens_on_Si": 0.33, "share_of_its_oxygens_on_Hf": 0.52}, "V": {"effective_coordination_number": 3.68, "oxygen_bond_angstrom": 1.726, "share_of_its_oxygens_on_Si": 0.0, "share_of_its_oxygens_on_Hf": 0.5}}, "Si_O_Si_bridges": 44, "oxygens_on_one_Si": 8, "O_O_bonds": 0}, "structure_from_the_learned_potentials": {"cell_angstrom": [10.5, 10.5, 29.0], "elements": "Si O Si O O O O O O Si O O O O Si Si O Si O Si O O O O Si O Si Si O O Si O O Si Si Si O O O Si O Si O O O Si Si Si Si O O O O O O O O O O O Si Si O O Si O O Si O O O O O O O Hf Hf O O Hf O O O Hf O O Hf O Hf O O Hf O Hf O O Hf Hf O O Hf O O Hf O O O O Hf Hf Hf O O O O O Hf O Hf O O O O O O O O Hf Hf O O O Hf Hf Hf O O O O O O Hf Hf O O Lu Lu V O Lu Lu Lu O V O O Lu O O O O O O O O O", "tags": "0001010000110101000111100111100111110110010100100001100100011101111000111121211111212121212121111122121121212222111221222221121112212212122212221111111111111111111111", "positions_angstrom": [[9.522, 5.212, 6.269], [1.116, 10.161, 7.48], [8.882, 2.516, 6.262], [1.284, 10.128, 11.601], [2.77, 6.05, 5.437], [8.626, 2.768, 12.118], [8.828, 3.955, 5.485], [6.67, 3.954, 8.835], [2.35, 8.626, 5.554], [1.227, 9.735, 5.89], [9.194, 8.968, 11.985], [8.899, 5.288, 12.757], [7.623, 1.512, 5.995], [4.382, 8.301, 9.896], [9.323, 7.994, 6.209], [3.45, 4.495, 8.983], [2.025, 3.406, 5.174], [4.542, 7.228, 8.72], [2.175, 1.933, 7.225], [2.599, 0.579, 11.261], [8.506, 0.817, 10.427], [0.124, 1.281, 8.946], [2.457, 1.96, 12.059], [5.944, 7.46, 7.901], [6.15, 8.318, 6.521], [4.025, 10.347, 11.526], [7.813, 8.294, 11.377], [9.801, 7.806, 9.333], [2.635, 0.746, 9.616], [8.635, 5.38, 7.637], [1.447, 2.0, 5.768], [6.743, 5.363, 14.232], [6.319, 2.177, 10.755], [7.86, 6.298, 13.57], [9.194, 4.198, 11.636], [1.193, 5.516, 10.804], [1.71, 0.561, 5.047], [4.258, 3.155, 9.397], [8.701, 7.229, 14.565], [3.375, 7.465, 6.005], [9.518, 6.581, 5.426], [7.606, 1.564, 11.543], [7.717, 8.217, 6.101], [4.429, 5.738, 9.309], [3.365, 7.484, 7.63], [2.111, 4.739, 6.15], [0.187, 9.408, 12.551], [8.258, 4.146, 8.612], [6.875, 0.624, 7.161], [3.033, 4.495, 7.446], [9.944, 7.774, 7.715], [6.472, 9.214, 11.153], [0.329, 4.251, 11.524], [5.924, 9.937, 6.613], [8.842, 2.826, 7.86], [10.064, 9.386, 9.562], [4.935, 7.755, 5.55], [0.576, 4.932, 6.649], [10.242, 9.147, 5.52], [0.348, 6.745, 10.097], [9.33, 0.278, 9.147], [5.796, 2.664, 9.295], [5.98, 1.523, 8.154], [8.319, 7.58, 9.975], [4.838, 8.935, 11.34], [8.804, 4.446, 10.092], [4.355, 7.986, 12.527], [1.67, 0.915, 8.377], [10.326, 1.927, 5.89], [8.086, 10.448, 8.007], [2.034, 4.674, 9.723], [3.477, 8.17, 15.56], [7.35, 0.841, 12.937], [1.087, 9.331, 16.828], [1.395, 4.65, 23.949], [1.551, 10.476, 18.491], [8.4, 6.096, 22.419], [5.049, 3.669, 20.011], [6.713, 3.906, 18.126], [6.71, 7.858, 19.721], [2.733, 6.69, 18.024], [1.217, 3.642, 19.984], [6.644, 2.26, 21.943], [10.091, 2.343, 19.79], [1.389, 2.207, 23.886], [6.512, 9.207, 18.173], [3.144, 3.503, 23.525], [1.481, 6.366, 20.278], [6.645, 3.51, 23.529], [8.417, 3.669, 20.024], [4.898, 9.901, 23.945], [6.712, 2.483, 19.793], [10.142, 7.502, 21.928], [3.152, 7.764, 19.808], [8.346, 1.098, 20.181], [1.278, 8.891, 19.755], [9.926, 3.85, 16.043], [8.22, 10.471, 18.039], [6.648, 10.23, 22.132], [8.401, 9.908, 23.943], [5.002, 5.033, 18.563], [3.148, 4.974, 22.133], [4.722, 6.377, 20.127], [4.905, 10.388, 18.688], [10.145, 10.229, 22.122], [3.281, 9.129, 18.213], [3.143, 2.253, 21.937], [10.306, 10.323, 13.852], [4.898, 0.844, 22.423], [10.148, 8.756, 23.511], [1.396, 0.841, 22.41], [10.137, 2.256, 21.932], [1.346, 1.09, 20.256], [4.758, 4.746, 16.467], [4.916, 8.9, 20.112], [8.396, 2.214, 23.895], [4.898, 6.092, 22.422], [1.363, 4.52, 16.526], [3.15, 8.755, 23.515], [6.658, 7.508, 21.937], [3.152, 7.501, 21.933], [3.15, 10.226, 22.125], [4.892, 4.653, 23.953], [4.996, 1.096, 20.285], [6.556, 1.207, 18.166], [1.398, 7.46, 23.881], [3.078, 2.778, 15.296], [10.172, 7.655, 19.888], [8.377, 5.153, 18.596], [8.408, 7.464, 23.894], [6.647, 4.98, 22.14], [8.694, 10.175, 16.152], [8.396, 0.848, 22.417], [1.397, 6.087, 22.415], [1.314, 5.036, 18.578], [4.891, 2.21, 23.899], [0.889, 8.167, 13.324], [4.903, 7.46, 23.892], [8.398, 4.658, 23.95], [10.147, 4.974, 22.129], [1.191, 7.076, 15.774], [6.653, 8.758, 23.521], [10.144, 3.504, 23.521], [1.399, 9.901, 23.936], [6.658, 6.399, 18.375], [10.049, 8.599, 15.249], [6.754, 4.148, 15.843], [3.097, 4.259, 15.94], [0.098, 3.006, 14.348], [1.799, 3.545, 13.178], [2.787, 7.195, 13.561], [8.85, 1.233, 14.331], [8.38, 6.46, 20.291], [2.298, 7.944, 16.671], [10.156, 6.335, 18.39], [2.915, 5.14, 14.488], [3.144, 2.577, 19.832], [8.306, 2.653, 15.797], [7.239, 7.176, 12.365], [3.157, 4.142, 18.271], [8.67, 8.874, 19.334], [8.52, 5.181, 16.496], [10.033, 3.696, 18.099], [3.207, 1.116, 18.243], [2.125, 5.798, 12.072], [10.178, 0.889, 18.271]]}, "structure_after_r2SCAN": {"cell_angstrom": [10.5, 10.5, 29.0], "elements": "Si O Si O O O O O O Si O O O O Si Si O Si O Si O O O O Si O Si Si O O Si O O Si Si Si O O O Si O Si O O O Si Si Si Si O O O O O O O O O O O Si Si O O Si O O Si O O O O O O O Hf Hf O O Hf O O O Hf O O Hf O Hf O O Hf O Hf O O Hf Hf O O Hf O O Hf O O O O Hf Hf Hf O O O O O Hf O Hf O O O O O O O O Hf Hf O O O Hf Hf Hf O O O O O O Hf Hf O O Lu Lu V O Lu Lu Lu O V O O Lu O O O O O O O O O", "tags": "0001010000110101000111100111100111110110010100100001100100011101111000111121211111212121212121111122121121212222111221222221121112212212122212221111111111111111111111", "positions_angstrom": [[9.522, 5.212, 6.269], [1.116, 10.161, 7.48], [8.882, 2.516, 6.262], [1.296, 10.138, 11.559], [2.77, 6.05, 5.437], [8.611, 2.784, 12.105], [8.828, 3.955, 5.485], [6.67, 3.954, 8.835], [2.35, 8.626, 5.554], [1.227, 9.735, 5.89], [9.185, 9.0, 11.975], [8.994, 5.33, 12.695], [7.623, 1.512, 5.995], [4.378, 8.306, 9.889], [9.323, 7.994, 6.209], [3.461, 4.5, 8.974], [2.025, 3.406, 5.174], [4.542, 7.228, 8.72], [2.175, 1.933, 7.225], [2.617, 0.581, 11.244], [8.506, 0.841, 10.412], [0.129, 1.28, 8.951], [2.478, 1.959, 12.053], [5.944, 7.46, 7.901], [6.15, 8.318, 6.521], [4.03, 10.34, 11.537], [7.81, 8.302, 11.374], [9.792, 7.807, 9.327], [2.652, 0.752, 9.605], [8.635, 5.38, 7.637], [1.447, 2.0, 5.768], [6.828, 5.252, 14.117], [6.3, 2.179, 10.752], [7.918, 6.273, 13.53], [9.219, 4.193, 11.607], [1.183, 5.51, 10.781], [1.71, 0.561, 5.047], [4.257, 3.157, 9.388], [8.727, 7.183, 14.564], [3.375, 7.465, 6.005], [9.518, 6.581, 5.426], [7.594, 1.571, 11.521], [7.717, 8.217, 6.101], [4.438, 5.74, 9.312], [3.365, 7.484, 7.63], [2.111, 4.739, 6.15], [0.191, 9.434, 12.502], [8.258, 4.146, 8.612], [6.875, 0.624, 7.161], [3.033, 4.495, 7.446], [9.944, 7.774, 7.715], [6.468, 9.216, 11.16], [0.347, 4.196, 11.464], [5.924, 9.937, 6.613], [8.842, 2.826, 7.86], [10.051, 9.388, 9.564], [4.935, 7.755, 5.55], [0.576, 4.932, 6.649], [10.242, 9.147, 5.52], [0.336, 6.74, 10.092], [9.326, 0.281, 9.136], [5.794, 2.666, 9.285], [5.98, 1.523, 8.154], [8.316, 7.582, 9.981], [4.836, 8.929, 11.331], [8.81, 4.457, 10.08], [4.354, 7.964, 12.507], [1.67, 0.915, 8.377], [10.326, 1.927, 5.89], [8.086, 10.448, 8.007], [2.053, 4.689, 9.719], [3.501, 8.226, 15.495], [7.347, 0.851, 12.918], [1.08, 9.397, 16.725], [1.328, 4.738, 23.851], [1.486, 10.548, 18.383], [8.333, 6.183, 22.321], [4.985, 3.75, 19.935], [6.655, 3.966, 18.066], [6.653, 7.93, 19.613], [2.72, 6.749, 17.95], [1.161, 3.725, 19.905], [6.576, 2.348, 21.845], [10.04, 2.413, 19.697], [1.321, 2.295, 23.789], [6.456, 9.273, 18.076], [3.077, 3.591, 23.428], [1.415, 6.448, 20.184], [6.578, 3.598, 23.432], [8.362, 3.74, 19.949], [4.831, 9.989, 23.848], [6.651, 2.551, 19.698], [10.075, 7.59, 21.83], [3.098, 7.842, 19.719], [8.284, 1.173, 20.09], [1.216, 8.965, 19.644], [9.878, 3.892, 15.974], [8.167, 10.534, 17.926], [6.581, 10.317, 22.035], [8.334, 9.995, 23.846], [4.95, 5.104, 18.488], [3.081, 5.062, 22.036], [4.668, 6.459, 20.044], [4.856, 10.463, 18.588], [10.078, 10.317, 22.024], [3.231, 9.19, 18.118], [3.076, 2.34, 21.84], [10.336, 10.356, 13.802], [4.831, 0.932, 22.326], [10.081, 8.844, 23.414], [1.329, 0.929, 22.313], [10.07, 2.344, 21.834], [1.287, 1.16, 20.162], [4.727, 4.799, 16.396], [4.862, 8.982, 20.013], [8.329, 2.302, 23.797], [4.831, 6.18, 22.324], [1.3, 4.6, 16.444], [3.082, 8.843, 23.418], [6.591, 7.596, 21.839], [3.085, 7.589, 21.835], [3.083, 10.313, 22.027], [4.825, 4.741, 23.856], [4.944, 1.17, 20.186], [6.502, 1.277, 18.064], [1.33, 7.547, 23.783], [3.031, 2.782, 15.328], [10.113, 7.726, 19.788], [8.321, 5.21, 18.514], [8.341, 7.552, 23.796], [6.58, 5.068, 22.042], [8.69, 10.184, 16.078], [8.329, 0.936, 22.319], [1.33, 6.175, 22.317], [1.256, 5.114, 18.493], [4.824, 2.298, 23.802], [0.87, 8.18, 13.275], [4.836, 7.548, 23.794], [8.33, 4.746, 23.853], [10.08, 5.062, 22.032], [1.211, 7.119, 15.724], [6.586, 8.845, 23.424], [10.076, 3.592, 23.424], [1.332, 9.989, 23.838], [6.597, 6.463, 18.289], [10.066, 8.614, 15.18], [6.705, 4.119, 15.774], [3.051, 4.284, 15.922], [0.072, 3.031, 14.297], [1.803, 3.566, 13.133], [2.762, 7.198, 13.539], [8.884, 1.281, 14.262], [8.323, 6.543, 20.196], [2.316, 8.021, 16.604], [10.099, 6.405, 18.293], [2.913, 5.14, 14.44], [3.082, 2.643, 19.729], [8.287, 2.649, 15.774], [7.259, 7.181, 12.373], [3.096, 4.196, 18.161], [8.624, 8.945, 19.216], [8.454, 5.191, 16.436], [9.989, 3.76, 18.029], [3.146, 1.18, 18.148], [2.079, 5.778, 12.08], [10.123, 0.96, 18.178]]}, "run_times": ["melt and quench of 2 cells with the learned potential PET-MAD, 64 runs (166 atoms): 2,154 to 5,784 s each on 4 vCPUs (AMD EPYC, Intel Xeon).", "r²SCAN relaxation, 128 runs (166 atoms): 105 to 1,331 s each on 16 vCPUs (AMD EPYC, Intel Xeon).", "HSE06 single point, 4 runs (166 atoms): 448 to 877 s each on 16 vCPUs (AMD EPYC, Intel Xeon)."]}